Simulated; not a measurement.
{"material": "amorphous Si₅₃Mg₃₀Al₁₇ oxide", "nominal_atomic_percent": {"Al": 6.5, "Mg": 11.47, "O": 61.76, "Si": 20.27}, "how_its_cells_were_made": "The learned potential PET-MAD-S 1.6 cooled 6 melts of about 99 atoms (starting temperature 3700 to 4200 K) at 82 to 93 K/ps, with its pressure corrected to DFT's, to 45% of their starting temperature, and then to 300 K in a few ps. VASP, in r²SCAN+rVV10 without spin, then relaxed each glass's atoms and volume at 0 K. Springs kept the hot anions from pairing. So fast a quench leaves more disorder than a real glass has, and the composition may really crystallise or unmix.", "cell": "Number 2 of 6. One cell's values scatter about the glass's.", "atoms_in_the_cell": {"Al": 6, "Mg": 12, "O": 61, "Si": 20}, "structure": {"method": "A learned potential's quench, last relaxed in r²SCAN+rVV10 by our DFT code.", "cubic_cell_side_angstrom": 10.864, "positions_angstrom": {"Al": [[3.85, 10.08, 8.22], [0.37, 0.64, 2.46], [0.04, 6.54, 2.37], [1.83, 6.31, 4.82], [2.79, 4.49, 8.86], [5.69, 2.21, 2.07]], "Mg": [[9.48, 7.9, 9.08], [0.9, 10.03, 10.02], [0.42, 1.73, 7.41], [2.42, 8.78, 3.5], [5.0, 10.35, 2.53], [8.73, 4.83, 10.0], [7.29, 6.95, 6.96], [5.73, 4.42, 8.44], [7.25, 5.2, 1.75], [6.34, 7.64, 4.25], [8.17, 0.85, 6.52], [2.4, 1.24, 4.69]], "O": [[1.38, 7.09, 3.33], [9.48, 2.36, 7.25], [10.12, 6.18, 9.82], [7.4, 2.84, 5.88], [0.55, 6.39, 5.97], [1.86, 1.62, 2.8], [2.09, 1.61, 0.17], [4.21, 1.29, 1.73], [0.75, 5.61, 1.05], [7.86, 6.74, 5.01], [4.07, 9.44, 6.48], [3.29, 7.37, 7.81], [5.44, 0.68, 6.06], [6.62, 0.74, 1.92], [2.68, 4.78, 4.89], [7.48, 4.48, 3.8], [3.99, 5.99, 1.29], [5.34, 4.45, 5.41], [1.86, 5.91, 9.3], [1.0, 0.7, 5.92], [10.11, 1.94, 2.24], [3.61, 10.63, 4.2], [5.51, 7.33, 6.07], [4.07, 8.6, 2.17], [2.52, 9.38, 9.06], [1.64, 3.15, 8.81], [9.91, 9.32, 10.24], [5.78, 2.47, 3.77], [0.45, 10.34, 1.14], [0.53, 0.87, 9.14], [10.67, 2.97, 10.68], [5.65, 3.82, 1.3], [1.38, 7.83, 10.46], [7.8, 10.49, 7.93], [7.9, 4.36, 8.15], [3.49, 0.86, 7.88], [6.03, 6.34, 8.51], [0.63, 7.97, 8.08], [9.2, 7.48, 7.2], [6.95, 10.44, 10.54], [6.14, 6.88, 2.45], [5.5, 2.63, 7.87], [7.29, 5.95, 10.75], [3.69, 4.66, 7.38], [3.06, 7.56, 5.14], [4.14, 4.36, 10.02], [3.58, 2.5, 5.88], [8.67, 4.01, 1.0], [8.73, 10.12, 1.64], [3.06, 3.63, 1.51], [5.38, 9.63, 8.73], [9.34, 0.15, 5.2], [9.22, 4.64, 5.81], [8.52, 1.55, 0.23], [5.37, 7.74, 10.86], [10.11, 7.9, 1.66], [7.48, 8.23, 9.3], [5.88, 9.56, 4.29], [9.73, 5.68, 3.34], [0.13, 8.98, 5.79], [0.69, 10.33, 3.73]], "Si": [[8.69, 5.46, 4.51], [6.93, 9.82, 9.05], [4.83, 10.29, 5.24], [10.71, 7.64, 6.66], [6.49, 3.52, 4.7], [0.71, 6.3, 10.5], [7.75, 0.28, 0.85], [4.56, 1.7, 7.05], [10.82, 10.48, 5.21], [9.99, 9.32, 0.98], [8.55, 3.6, 6.87], [2.06, 7.76, 8.87], [4.22, 4.49, 0.78], [3.78, 4.16, 5.85], [2.79, 2.05, 1.56], [4.89, 7.35, 1.51], [6.47, 7.03, 9.89], [9.5, 2.65, 0.94], [4.02, 7.76, 6.42], [1.01, 2.16, 9.95]]}}, "density": {"method": "The volume that VASP's r²SCAN+rVV10 gave after the learned potential's quench.", "known_error": "It was 4% from the measured density (root mean square) in 45 oxide glasses and dense films.", "g_per_cm3": 2.58}, "thermal_conductivity": {"method": "Calculated by the harmonic theory of Allen and Feldman, in r²SCAN+rVV10 without spin, by our plane-wave PAW DFT code. That relaxed the cell's atoms again at its volume, to 0.003 eV/Å, and found its force constants by perturbation theory, at 500 eV and Γ. They were interpolated to 4×4×4 wavevectors, with the long-ranged forces of the Born charges. A mode's diffusivity sums its couplings to the others by the heat flux, and we gave that sum's delta function a Gaussian's standard deviation of 1.4 meV, which is four spacings of the lower half of the modes. The modes have Bose–Einstein statistics, and the structure is frozen at every temperature. Anharmonicity, the long free paths of sound waves, any electrons' heat and a film's interfaces are left out.", "known_error": "It usually reads low, and it failed its check on films. For about 55 bulk oxide glasses at room temperature, it gave a median 0.8 of the measured value, and 0.65 to 1.1 for eight in ten. About a quarter of those were measured as diffusivities, which we multiplied by our own heat capacities. For 19 oxide and nitride films the median was 0.8 too, but that range was 0.5 to 1.6, and it predicted the changes between one laboratory's films no better than assuming none. In–Zn and In–Ga–Zn oxides read 0.45 to 0.75, and no oxide of Hf or Zr could be checked. Other temperatures are nearly unchecked, and the cold values can be much lower still, as Si₃N₄'s was at 100 K.", "at_300_k_w_per_m_k": 0.998, "along_x_y_and_z_at_300_k_w_per_m_k": [0.915, 1.04, 1.04], "by_temperature_w_per_m_k": {"100 K": 0.483, "150 K": 0.685, "200 K": 0.826, "250 K": 0.925, "300 K": 0.998, "400 K": 1.09, "500 K": 1.15, "600 K": 1.19}}, "dielectric_response": {"method": "Perturbation theory in r²SCAN+rVV10 by our DFT code, on a shifted 2×2×2 mesh, with the ions' part from the harmonic modes at Γ. One soft mode can dominate that part in a cell.", "known_error": "These weren't themselves checked against measurements. In 356 oxide cells both constants were a median 2% above those of a method in VASP, whose static constant erred by about 25% against measured oxides. That one was 1.6 to 1.8 times too high for five of nine films with much La or Zr, and only 0.4 to 0.6 of the four highest measured constants, those of Nb₂O₅, SrTa₂O₆, LaLuO₃ and a bismuth borate.", "electronic_dielectric_constant": 2.41, "static_dielectric_constant": 6.06, "mean_born_charges_e": {"Al": 2.68, "Mg": 2.04, "O": -1.66, "Si": 3.04}}, "run_times": ["r²SCAN+rVV10 relaxation, perturbation theory with a field and Allen–Feldman sums in our DFT code (99 atoms): 395 s on 16 vCPUs (AMD EPYC)."]}